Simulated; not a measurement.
{"formula": "SeBrCl3", "space_group": "Cc", "property": "relaxed structure and formation energy", "method": {"name": "r²SCAN+rVV10", "program": "dft", "known_error": "On crystals of molecules or chains in our tests, it missed measured formation enthalpies by 0.07 eV per atom and volumes by 3% on average. Its competing phases and elements may have used any of our builds. Put on one zero, their energies agreed within 0.13 meV per atom in nine of ten, but about one magnetic run in fifty ended in another state."}, "notes": ["The hull is built from a list of measured and predicted phases of these elements, in the same method. Most of those were relaxed by a learned potential and then loosely by DFT, which in a few left the potential's cell as it was.", "A label such as Cl1 counts that element's sites, in the structure's order.", "Our list of phases has no other structure of this formula, so none was compared.", "The gap of a halide in r²SCAN+rVV10 is typically 25 to 35% too narrow, by our tests."], "structure": {"cell": {"a": 7.278, "b": 14.588, "c": 6.213, "beta": 124.17}, "sites": [["Se", "4a", 0, 0.0785, 0], ["Br", "4a", 0.2389, 0.1843, 0.99], ["Cl", "4a", 0.2392, 0.0646, 0.4704], ["Cl", "4a", 0.257, 0.4353, 0.0321], ["Cl", "4a", 0.2805, 0.3217, 0.5146]], "relaxed_in": "r²SCAN+rVV10", "before_relaxation": {"source": "a calculated one from the Alexandria database", "space_group": "Cc", "cell": {"a": 7.849, "b": 16.103, "c": 6.492, "beta": 123.38}, "sites": [["Se", "4a", 0, 0.071, 0], ["Br", "4a", 0.2263, 0.1691, 0.9958], ["Cl", "4a", 0.2123, 0.0615, 0.4456], ["Cl", "4a", 0.2813, 0.4432, 0.0491], ["Cl", "4a", 0.2838, 0.3388, 0.492]]}}, "values": {"formation_energy_eV_per_atom": -0.407, "energy_above_hull_meV_per_atom": 23, "cohesive_energy_eV_per_atom": 2.03, "band_gap_eV": 2.6, "gap_is_direct": false, "least_direct_gap_eV": 2.67, "density_g_per_cm3": 3.23, "volume_Å3_per_atom": 27.29, "magnetic_order": "none", "dimensions_of_bonding": 1, "is_polar": true, "nearest_neighbours_Å": {"Se–Cl": 2.2, "Se–Br": 2.35}, "neighbours": {"Se": "5 Cl (3 at 2.20 to 2.43 and 2 at 2.79 to 2.82 Å) and 1 Br at 2.35 Å", "Br": "1 Se at 2.35 Å", "Cl1": "2 Se at 2.43 and 2.79 Å (95° apart)", "Cl2": "2 Se at 2.42 and 2.82 Å (95° apart)", "Cl3": "1 Se at 2.20 Å"}, "lowest_mixture_of_other_formulas": [{"formula": "SeCl4", "space_group": "C2/c", "share_of_atoms": 0.75, "formation_energy_eV_per_atom": -0.523, "structure_is_from": "the Materials Project"}, {"formula": "SeBr4", "space_group": "C2/c", "share_of_atoms": 0.25, "formation_energy_eV_per_atom": -0.154, "structure_is_by_analogy": true}], "energy_above_that_mixture_meV_per_atom": 23}, "notes_on_the_results": {"notes": ["DFT reaches this structure both by itself and after a learned potential has taken the relaxation's first steps. No distortion of lower symmetry was looked for, except any that an order of spins or orbitals brings, so the crystal may be unstable against one.", "Through its 1 Br and 5 Cl, Se shares edges with 2 Se.", "The strongest bonds, judged by their lengths, form chains, and the shortest contact between those is Cl–Cl at 3.57 Å.", "The formation energy is relative to trigonal Se, solid Br₂ and Cl₂ molecules.", "No moments survive from a start with parallel spins.", "The band gap is indirect, from the zone-boundary point k = (0, 1, 0) to a point near k = (0, 0, 0.44). The least direct gap lies at the zone-boundary point k = (0, 1, 0). Here k is in the reciprocal axes of the conventional cell."]}, "run_times": {"relaxation_and_ground_state": ["The learned potential PET-MAD, first guess at the structure, which DFT may not use (10 atoms): 19 s on 4 vCPUs (AMD EPYC).", "r²SCAN+rVV10 single point, 2 runs (10 atoms, 36 k-points, spin-polarised): 10 to 11 s each on 4 vCPUs (AMD EPYC).", "r²SCAN+rVV10 relaxation, 2 runs (10 atoms): 15 s (144 k-points, 2 steps) and 27 s (36 k-points, 10 steps) on 16 vCPUs (Intel Xeon).", "r²SCAN+rVV10 relaxation, 2 runs (10 atoms): 18 s (24 k-points, 6 steps) and 20 s (20 k-points, 8 steps) on 4 vCPUs.", "r²SCAN+rVV10 single point with band energies (10 atoms, 40 k-points, bands at 79 k-points): 6 s on 16 vCPUs (AMD EPYC).", "r²SCAN+rVV10 single point with band energies, 2 runs (10 atoms, 40 k-points): 8 s (bands at 10 k-points) and 8 s (bands at 15 k-points) on 4 vCPUs (AMD EPYC).", "Together these used 19 vCPU-minutes."]}}